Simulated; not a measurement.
{"about": "The threshold displacement energy is the least kinetic energy that one atom of a crystal has to be given for a defect to be left behind. It decides which ions and electrons damage the crystal in plasma etching, ion implantation and electron microscopy, and it depends strongly on the direction of the kick.", "case": "Ge, bonded to 4 Ge, in Ge (diamond structure), kicked in one direction (about 3° off [1 1 0], 37° from pointing at a bonded neighbour)", "series": ["Displacing Ge, bonded to 4 Ge, in Ge (diamond structure), as the kick's direction (indexed in cubic axes) changes", "Displacing an atom A, bonded to 4 A, in crystals A of the diamond structure, with the kick's direction fixed (about 3° off [1 1 0], 37° from pointing at a bonded neighbour), as the crystal changes"], "method": "Born–Oppenheimer molecular dynamics in r²SCAN, in VASP (plane waves to 300 eV, the PAW files Ge, one mean-value k-point, no spin, and Gaussian smearing of 0.1 eV), in a cell of 144 atoms at the lattice constants of r²SCAN. One atom of the relaxed crystal is given the kick, and our own velocity Verlet integrator moves the atoms on VASP's forces. Friction on the half of the atoms that lie farthest from the kick stands in for the rest of the crystal. A trajectory ends once every atom is back on a site of its own element, though not necessarily its first one, or once the damage has stopped changing. What is left is then relaxed, and counts as damage if an atom is still out of place and the cell lies over 0.5 eV above the perfect one. The kick is raised in strides of 20%, or more while no atom gets far, and the first stride that leaves damage is halved. Where an atom first went over 1.8 bonds and came back, at under two thirds of the threshold, the kicks 9.5% on either side are tried too.", "limits": "The nuclei are classical and start at rest, with no thermal or zero-point motion, which would blur the threshold. The electrons stay in their lowest state without spin, so excited states and doping play no part. The cell as a whole is neutral, though a vacancy and an interstitial in it can take opposite charges. Damage counts as lasting if it's still there at the end, however small the barrier to its healing, so much of it may not survive at room temperature. A stronger kick doesn't always leave more damage, and a narrow window of damage can be missed between the kicks that were tried, or below them.", "tests_of_the_method": "The cell's size, the friction and the rules for ending a trajectory were tested without DFT, on 180 thresholds in eight classical models of Si, diamond, SiC, GaN, CdTe, quartz and MgO, against longer runs in cells of about 4,000 atoms with no friction, and with the damage relaxed in both. Of the thresholds for any damage, 60% were the same and 86% within 20%, but 8% differed by over a factor of 1.5, and those for a vacancy and an interstitial did about as well. In the same models a search in steps of 9.5% found a lower window of damage in a tenth of the cases, a median 30% lower. The PAW files' errors at short range are from two free atoms' energy in r²SCAN, in VASP at 400 eV, less that with all electrons, in PySCF. Of 24 relaxed vacancy–interstitial pairs that were drawn at random (in Al2O3, AlN, GaAs, Ge, MgO, Si3N4, SiC, SiGe, SiO2), and run for 0.5 ps at about 250 K, 24 lasted. ", "lab_check": "In tetrahedral semiconductors this method passed its check against measurements. It sets r²SCAN's least threshold for a vacancy and an interstitial, over 10 to 16 directions, against one study's least threshold for each atom, as measured by irradiation with electrons: Si in Si, 10.4 against 12.9 eV (−19%, Loferski and Rappaport, Phys. Rev. 111, 432 (1958)); Ge in Ge, 9.52 against 14.5 eV (−34%, Loferski and Rappaport, Phys. Rev. 111, 432 (1958)); C in diamond, 31.1 against 35 eV (−11%, Phys. Rev. B 14, 3690 (1976)); C in SiC (3C), 18 against 21 eV (−14%, Limoge, C. R. Physique 9, 370 (2008)); As in GaAs, 10.4 against 10 eV (+4%, Barry et al., IEEE Trans. Nucl. Sci. 37, 1726 (1990)); P in InP, 10.4 against 8 eV (+30%, Massarani and Bourgoin, Phys. Rev. B 34, 2470 (1986)); Ga in GaN, 23.7 against 19 eV (+25%, IEEE Trans. Nucl. Sci. (2002)). The median error is 19%, against a pass mark of 25%. Of the 13 pairs whose measured values differ by a factor of 1.5 or more, 11 are in the right order, against a mark of 80%, and the error in their log ratios is 32% of those ratios' size, against a mark of 50%. Our rule for an empty site was changed after InP's first results had been seen. That is 7 of the 14 atoms that were planned, and the rest were left out for their cost and their little use in chips. Indium in InP wasn't among them, as its two measurements disagree (3 to 4 eV, and 6.7), but our 10.4 eV is at least 55% over both, and with 6.7 the pairs' order would just miss its mark. Our damage may be among any element and has to last only a picosecond or less, whereas a measurement is put down to one element, and sees only defects that last far longer.", "crystal_in_r²SCAN": {"name": "Ge (diamond structure)", "axes_in_which_directions_are_indexed_Å": {"a": [5.679, 0.0, 0.0], "b": [0.0, 5.679, 0.0], "c": [0.0, 0.0, 5.679]}, "volume_per_atom_Å³": 22.89, "masses_Da": {"Ge": 72.63}, "shortest_distance_between_the_supercell's_images_Å": 16.6, "the_struck_atom's_bonds_Å": {"Ge": [2.46, 2.46, 2.46, 2.46]}, "the_struck_atom's_Bader_charge": 0.0, "mean_Bader_charges": {"Ge": 0.0}}, "direction": {"name": "about 3° off [1 1 0], 37° from pointing at a bonded neighbour", "unit_vector": [0.737, 0.675, -0.028], "atoms_near_its_line": [{"element": "Ge", "ahead_Å": 0.13, "aside_Å": 2.46}, {"element": "Ge", "ahead_Å": 1.97, "aside_Å": 1.48}, {"element": "Ge", "ahead_Å": 4.01, "aside_Å": 0.21}, {"element": "Ge", "ahead_Å": 4.14, "aside_Å": 2.25}]}, "threshold_displacement_energy_in_r²SCAN": {"for_any_lasting_damage": {"eV": 31.1, "between_eV": [29.7, 32.6]}, "for_a_vacancy_and_an_interstitial": {"eV": 31.1, "between_eV": [29.7, 32.6]}, "about": "Each is the middle of the two kicks that it lies between. The second needs an empty site: one that is left over when as many sites as possible are each given an atom of their own, within 0.8 of their shortest bond, or 0.65 for an atom of another element that has a nearer site. The second is usually sought up to three times the first, or 153 eV. The first also counts switched bonds and swapped atoms, if they cost over 0.5 eV. Either counts damage among any of the crystal's elements, and not only the struck one."}, "kicks_tried_in_r²SCAN": [{"kick_eV": 6.91, "outcome": "no damage: the crystal healed", "farthest_move_of_the_struck_atom_Å": 2.08, "most_kinetic_energy_of_another_atom_eV": 1.9, "fs": 324, "steps": 61, "drift_in_energy_as_percent_of_the_kick": 0.1}, {"kick_eV": 8.29, "outcome": "no damage: the crystal healed", "farthest_move_of_the_struck_atom_Å": 2.47, "most_kinetic_energy_of_another_atom_eV": 2.0, "fs": 506, "steps": 90, "drift_in_energy_as_percent_of_the_kick": 0.1}, {"kick_eV": 9.95, "outcome": "no damage: the crystal healed", "farthest_move_of_the_struck_atom_Å": 2.88, "most_kinetic_energy_of_another_atom_eV": 2.3, "fs": 549, "steps": 101, "drift_in_energy_as_percent_of_the_kick": 0.0}, {"kick_eV": 11.9, "outcome": "no damage: the crystal healed", "farthest_move_of_the_struck_atom_Å": 3.34, "most_kinetic_energy_of_another_atom_eV": 2.6, "fs": 574, "steps": 110, "drift_in_energy_as_percent_of_the_kick": -0.2}, {"kick_eV": 14.3, "outcome": "no damage: the crystal healed, after 3 Ge atoms had changed places", "farthest_move_of_the_struck_atom_Å": 5.4, "most_kinetic_energy_of_another_atom_eV": 3.0, "fs": 838, "steps": 140, "drift_in_energy_as_percent_of_the_kick": -0.1}, {"kick_eV": 17.2, "outcome": "no damage: the crystal healed, after 3 Ge atoms had changed places", "farthest_move_of_the_struck_atom_Å": 5.3, "most_kinetic_energy_of_another_atom_eV": 3.4, "fs": 752, "steps": 134, "drift_in_energy_as_percent_of_the_kick": -0.2}, {"kick_eV": 20.6, "outcome": "no damage: the crystal healed, after 2 Ge atoms had changed places", "farthest_move_of_the_struck_atom_Å": 5.51, "most_kinetic_energy_of_another_atom_eV": 3.8, "fs": 978, "steps": 168, "drift_in_energy_as_percent_of_the_kick": -0.3}, {"kick_eV": 24.8, "outcome": "no damage: the crystal healed, after 3 Ge atoms had changed places", "farthest_move_of_the_struck_atom_Å": 5.67, "most_kinetic_energy_of_another_atom_eV": 4.2, "fs": 1118, "steps": 193, "drift_in_energy_as_percent_of_the_kick": -0.5}, {"kick_eV": 29.7, "outcome": "no damage: the crystal healed as it was relaxed, after 2 Ge atoms had changed places", "farthest_move_of_the_struck_atom_Å": 6.11, "most_kinetic_energy_of_another_atom_eV": 4.6, "fs": 1392, "steps": 240, "drift_in_energy_as_percent_of_the_kick": -0.4}, {"kick_eV": 32.6, "outcome": "damage (empty sites: 1 Ge; atoms between sites or sharing one: 1 Ge)", "farthest_move_of_the_struck_atom_Å": 7.46, "most_kinetic_energy_of_another_atom_eV": 5.0, "stored_energy_eV": 6.16, "fs": 1661, "steps": 290, "drift_in_energy_as_percent_of_the_kick": -0.3}, {"kick_eV": 35.7, "outcome": "damage (empty sites: 1 Ge; atoms between sites or sharing one: 1 Ge)", "farthest_move_of_the_struck_atom_Å": 7.82, "most_kinetic_energy_of_another_atom_eV": 6.2, "stored_energy_eV": 6.01, "fs": 1126, "steps": 210, "drift_in_energy_as_percent_of_the_kick": -0.4}], "course_of_the_weakest_damaging_kick_in_r²SCAN": {"kick_eV": 32.6, "columns": ["fs", "the struck atom's distance from its site, Å", "its kinetic energy, eV", "the cell's potential energy, eV"], "rows": [[6.09, 0.56, 30.68, 1.9], [8.6, 0.78, 28.76, 3.73], [12.54, 1.12, 25.1, 6.8], [18.22, 1.56, 22.22, 7.27], [27.14, 2.2, 19.58, 7.87], [39.27, 2.9, 12.54, 11.61], [59.76, 3.8, 10.13, 13.45], [88.85, 5.1, 8.14, 15.61], [135.23, 5.85, 0.06, 21.57], [197.81, 5.7, 0.02, 23.48], [296.34, 6.15, 1.26, 20.22], [448.29, 6.92, 0.18, 17.51], [666.6, 7.45, 0.11, 14.86], [1000.85, 7.24, 0.02, 11.76], [1495.85, 7.38, 0.01, 8.96]], "highest_potential_energy": {"eV": 23.48, "as_percent_of_the_kick": 72, "fs": 197.8, "the_struck_atom's_distance_from_its_site_Å": 5.7}, "most_kinetic_energy_of_another_atom": {"element": "Ge", "eV": 5.04, "fs": 72.9}, "closest_approaches_Å": {"Ge–Ge": 1.77}, "error_of_the_PAW_files_for_two_free_atoms_that_close_as_percent_of_the_kick": {"Ge–Ge": 0.2}}, "what_it_leaves_in_r²SCAN": {"kick_eV": 32.6, "the_struck_atom_ends": "on another site of its own element, 7.3 Å from its start", "empty_sites": [{"element": "Ge", "from_the_struck_atom's_site_Å": 0.0}], "atoms_out_of_place": 1, "those_atoms": [{"atom": "another Ge (number 87)", "moved_Å": 2.49, "nearest_site": "Ge", "from_that_site_Å": 2.36, "from_the_nearest_empty_site_or_its_periodic_image_Å": 8.42, "neighbours_Å": [["Ge", 2.61], ["Ge", 2.63], ["Ge", 2.63], ["Ge", 2.63], ["Ge", 2.85], ["Ge", 2.87], ["Ge", 2.87], ["Ge", 2.97]]}], "atoms_that_took_a_like_atom's_site": 1, "stored_energy_eV": 6.16, "stored_as_percent_of_the_kick": 19}, "energies_by_method": {"about": "Single points in VASP, without spin, on the r²SCAN structures from the kick of 32.6 eV, each less the perfect cell's energy in the same method. They show how far the methods agree on the energies behind the threshold, and aren't thresholds themselves.", "potential_energy_of_its_highest_frame": {"r²SCAN": {"eV": 23.48}, "PBEsol": {"eV": 19.43, "percent_over_r²SCAN": -17.2}, "RPBE": {"eV": 20.32, "percent_over_r²SCAN": -13.5}, "HSE06": {"eV": 23.94, "percent_over_r²SCAN": 2.0}, "with_other_settings": {"r²SCAN on four k-points": {"eV": 23.23, "percent_over_r²SCAN": -1.0}}, "the_methods_agree_on_its_sign": true}, "energy_stored_in_the_relaxed_damage": {"r²SCAN": {"eV": 6.16}, "PBEsol": {"eV": 4.6, "percent_over_r²SCAN": -25.3}, "RPBE": {"eV": 4.61, "percent_over_r²SCAN": -25.2}, "HSE06": {"eV": 6.36, "percent_over_r²SCAN": 3.2}, "with_other_settings": {"r²SCAN on four k-points": {"eV": 6.22, "percent_over_r²SCAN": 0.9}}, "the_methods_agree_on_its_sign": true}, "spin": "In r²SCAN, a start from parallel moments on the atoms around the damage finds no lower state with spin."}, "projectiles_from_r²SCAN's_threshold_for_any_damage": {"about": "The least energy with which each could hand a free atom of this element 31.1 eV, in one head-on collision. These aren't a real ion's thresholds: it loses energy on its way in and pushes on several atoms at once, but in a compound can hand on more by way of another element's atom.", "ions_eV": {"H": 576.0, "He": 157.0, "B": 68.9, "F": 47.3, "Ar": 34.0, "As": 31.1, "Xe": 33.9}, "electron_keV": 635.0}, "structures": {"about": "Lengths are in Å, positions are Cartesian, and atoms are counted from 0.", "primitive_cell": {"symbols": ["Ge", "Ge"], "cell": [[0.0, 2.8393, 2.8393], [2.8393, 0.0, 2.8393], [2.8393, 2.8393, 0.0]], "positions": [[4.259, 4.259, 4.259], [5.6786, 5.6786, 5.6786]]}, "struck_atom_of_the_primitive_cell": 0, "supercell_in_primitive_vectors": [[-5, 2, 2], [-2, 5, -1], [-1, -2, -2]], "struck_atom_of_the_supercell": {"number": 0, "starts_at": [12.777, -18.455, -4.259]}, "supercell_after_the_kick_of_32.6_eV": {"symbols": ["Ge", "Ge", "Ge", "Ge", "Ge", "Ge", "Ge", "Ge", "Ge", "Ge", "Ge", "Ge", "Ge", "Ge", "Ge", "Ge", "Ge", "Ge", "Ge", "Ge", "Ge", "Ge", "Ge", "Ge", "Ge", "Ge", "Ge", "Ge", "Ge", "Ge", "Ge", "Ge", "Ge", "Ge", "Ge", "Ge", "Ge", "Ge", "Ge", "Ge", "Ge", "Ge", "Ge", "Ge", "Ge", "Ge", "Ge", "Ge", "Ge", "Ge", "Ge", "Ge", "Ge", "Ge", "Ge", "Ge", "Ge", "Ge", "Ge", "Ge", "Ge", "Ge", "Ge", "Ge", "Ge", "Ge", "Ge", "Ge", "Ge", "Ge", "Ge", "Ge", "Ge", "Ge", "Ge", "Ge", "Ge", "Ge", "Ge", "Ge", "Ge", "Ge", "Ge", "Ge", "Ge", "Ge", "Ge", "Ge", "Ge", "Ge", "Ge", "Ge", "Ge", "Ge", "Ge", "Ge", "Ge", "Ge", "Ge", "Ge", "Ge", "Ge", "Ge", "Ge", "Ge", "Ge", "Ge", "Ge", "Ge", "Ge", "Ge", "Ge", "Ge", "Ge", "Ge", "Ge", "Ge", "Ge", "Ge", "Ge", "Ge", "Ge", "Ge", "Ge", "Ge", "Ge", "Ge", "Ge", "Ge", "Ge", "Ge", "Ge", "Ge", "Ge", "Ge", "Ge", "Ge", "Ge", "Ge", "Ge", "Ge", "Ge", "Ge", "Ge"], "cell": [[11.3572, -8.5179, -8.5179], [11.3572, -8.5179, 8.5179], [-11.3572, -8.5179, -8.5179]], "positions": [[16.96, -14.28, -8.59], [13.84, -17.22, -3.02], [18.42, -15.63, -1.41], [19.86, -14.21, 0.0], [7.07, -12.77, -9.95], [8.49, -11.36, -8.52], [9.93, -12.78, -7.11], [11.35, -11.37, -5.67], [10.07, -15.69, -4.32], [11.35, -14.21, -2.82], [12.76, -12.79, -4.25], [14.17, -11.37, -2.82], [12.83, -15.61, -1.44], [14.2, -14.18, 0.01], [15.63, -12.77, -1.4], [17.06, -11.35, 0.01], [18.5, -9.93, -1.38], [19.94, -8.52, 0.05], [18.49, -12.76, 1.43], [19.95, -11.35, 2.84], [21.42, -9.9, 1.5], [23.06, -8.69, 3.01], [4.13, -9.91, -10.03], [5.61, -8.54, -8.56], [7.06, -9.94, -7.13], [8.5, -8.53, -5.7], [9.92, -7.11, -7.1], [11.34, -5.67, -5.71], [7.13, -12.8, -4.27], [8.5, -11.36, -2.83], [9.92, -9.95, -4.26], [11.36, -8.52, -2.86], [12.76, -7.07, -4.26], [14.21, -5.68, -2.82], [9.93, -12.77, -1.42], [11.35, -11.36, 0.0], [12.77, -9.94, -1.41], [14.21, -8.53, 0.0], [15.62, -7.1, -1.41], [17.05, -5.68, 0.01], [12.78, -12.78, 1.42], [14.2, -11.36, 2.84], [15.63, -9.94, 1.43], [17.06, -8.52, 2.84], [18.49, -7.1, 1.43], [19.93, -5.71, 2.85], [18.5, -9.93, 4.25], [19.94, -8.51, 5.64], [1.44, -9.94, -7.13], [2.85, -8.52, -5.69], [4.26, -7.09, -7.1], [5.7, -5.68, -5.69], [4.27, -9.95, -4.27], [5.7, -8.52, -2.87], [7.13, -7.08, -4.27], [8.61, -5.66, -2.89], [10.07, -4.17, -4.24], [11.8, -2.67, -3.12], [7.05, -9.95, -1.4], [8.51, -8.55, -0.01], [9.94, -7.12, -1.42], [11.39, -5.71, -0.03], [12.75, -4.25, -1.45], [14.2, -2.87, -0.02], [7.07, -12.77, 1.42], [8.49, -11.36, 2.85], [9.93, -9.95, 1.43], [11.38, -8.55, 2.83], [12.79, -7.11, 1.42], [14.2, -5.68, 2.84], [15.62, -4.26, 1.42], [17.05, -2.86, 2.84], [12.79, -9.95, 4.26], [14.2, -8.51, 5.67], [15.63, -7.1, 4.26], [17.05, -5.68, 5.67], [18.5, -7.1, 7.07], [19.86, -5.66, 8.52], [-1.42, -7.09, -7.12], [-0.01, -5.68, -5.69], [1.41, -7.11, -4.28], [2.81, -5.67, -2.87], [4.27, -4.27, -4.27], [5.68, -2.81, -2.87], [1.41, -9.96, -1.41], [2.81, -8.53, 0.02], [4.18, -7.18, -1.5], [7.15, -4.2, 1.36], [7.13, -4.26, -1.51], [8.7, -2.73, -0.15], [10.19, -1.39, -1.64], [11.38, 0.04, -0.02], [4.11, -10.0, 1.52], [5.58, -8.56, 2.87], [7.06, -7.19, 1.44], [8.57, -5.77, 2.92], [10.02, -4.27, 1.41], [11.39, -2.81, 2.85], [7.06, -9.95, 4.27], [8.48, -8.55, 5.7], [10.01, -7.18, 4.33], [11.38, -5.67, 5.7], [12.79, -4.26, 4.26], [14.2, -2.84, 5.68], [12.79, -7.11, 7.11], [14.2, -5.68, 8.51], [15.62, -4.27, 7.1], [16.97, -2.83, 8.57], [-1.43, -4.26, -4.26], [-0.01, -2.84, -2.85], [-1.42, -7.09, -1.42], [-0.01, -5.67, -0.01], [1.4, -4.26, -1.43], [2.81, -2.82, -0.02], [4.26, -1.42, -1.43], [5.68, 0.02, -0.03], [1.37, -7.12, 1.42], [2.81, -5.72, 2.85], [4.18, -4.26, 1.42], [5.6, -2.76, 2.91], [7.13, -1.34, 1.39], [8.54, 0.04, 2.86], [4.13, -7.2, 4.31], [5.6, -5.74, 5.69], [7.07, -4.28, 4.33], [8.53, -2.84, 5.7], [9.94, -1.42, 4.27], [11.36, 0.0, 5.69], [9.93, -4.27, 7.11], [11.35, -2.86, 8.53], [12.8, -4.26, 9.95], [13.82, -2.69, 11.56], [-1.43, -1.43, -1.41], [-0.01, 0.0, 0.0], [1.41, -1.41, 1.43], [2.82, 0.03, 2.84], [4.26, 1.43, 1.42], [5.62, 2.89, 2.85], [4.19, -1.34, 4.35], [5.72, 0.02, 5.72], [7.07, 1.45, 4.25], [8.5, 2.85, 5.68], [4.14, 4.34, 4.22], [5.61, 5.68, 5.68]]}}, "run_times": ["r²SCAN relaxation of the crystal's own cell in VASP (2 atoms): 81 s on 16 vCPUs (AMD EPYC).", "r²SCAN relaxation in VASP (144 atoms): 297 s on 32 vCPUs (AMD EPYC).", "a leg of a r²SCAN trajectory in VASP, 26 runs (144 atoms): 658 to 3,759 s each on 32 vCPUs (AMD EPYC, Intel Xeon).", "r²SCAN relaxation after a trajectory, in VASP, 3 runs (144 atoms): 700 to 1,945 s each on 32 vCPUs (AMD EPYC, Intel Xeon).", "single points in VASP (r²SCAN, PBEsol, RPBE), 3 runs (144 atoms): 89 to 195 s each on 32 vCPUs (AMD EPYC, Intel Xeon).", "single point in VASP (r²SCAN), 4 runs (144 atoms): 193 to 283 s each on 32 vCPUs (AMD EPYC, Intel Xeon).", "single points in VASP (r²SCAN, HSE06), 3 runs (144 atoms): 1,159 to 1,624 s each on 32 vCPUs (AMD EPYC, Intel Xeon).", "r²SCAN single point in VASP, with Bader's charges by critic2 (144 atoms): 117 s on 32 vCPUs (AMD EPYC)."]}